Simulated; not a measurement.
{"formula": "Ba2YCoO5", "space_group": "P2_1", "property": "relaxed structure and formation energy", "method": {"name": "r²SCAN+U (U = 2.3 eV on Co)", "program": "dft", "known_error": "On oxides and halides with a U in our tests, it missed measured formation enthalpies by 0.03 eV per atom and volumes by 1% on average. Its competing phases and elements may have used any of our builds. Put on one zero, their energies agreed within 0.13 meV per atom in nine of ten, but about one magnetic run in fifty ended in another state."}, "notes": ["DFT took every step of the relaxation. No distortion of lower symmetry was looked for, except any that an order of spins or orbitals brings, so the crystal may be unstable against one.", "The hull is built from a list of measured and predicted phases of these elements, in the same method. Most of those were relaxed by a learned potential and then loosely by DFT, which in a few left the potential's cell as it was.", "The energies of the metals with a U, and of O₂, F₂ and Cl₂, each have a shift that is fitted to measured formation enthalpies.", "A label such as Ba1 counts that element's sites, in the structure's order.", "The formation energy is relative to bcc Ba, hcp Y (ferromagnetic in r²SCAN, unlike the real metal; the moments lower that metal by about 40 meV per Y atom), Co's fitted energy and O₂'s fitted energy.", "Its gap is called direct or indirect in the zone of the magnetic cell, which is twice as large as the crystal's primitive cell and folds its bands.", "In our tests on oxides, the gap in r²SCAN with a U missed measured ones by 0.5 eV on average, and was about as often too wide as too narrow.", "r²SCAN+U can choose the wrong magnetic order, or give one to a crystal that really has none.", "With a U, an order of the d orbitals can distort a crystal far more than it really does."], "caution": "Some of these results are doubtful; see the notes after them.", "values": {"formation_energy_eV_per_atom": -2.717, "energy_above_hull_meV_per_atom": 77, "band_gap_eV": 2.04, "gap_is_direct": true, "least_direct_gap_eV": 2.04, "density_g_per_cm3": 5.65, "volume_Å3_per_atom": 16.42, "magnetic_order": "antiferromagnetic", "kind_of_order_is_decided_in_this_method": true, "net_moment_μB_per_formula_unit": 0.0, "dimensions_of_bonding": 3, "is_polar": true, "nearest_neighbours_Å": {"Co–O": 1.77, "Y–O": 2.16, "Ba–O": 2.68}, "neighbours": {"Ba1": "8 O at 2.68 to 3.14 Å", "Ba2": "7 O at 2.68 to 2.98 Å [1 more O at 3.38 Å]", "Y": "6 O at 2.16 to 2.42 Å [YO₆ octahedron, uneven bonds, angles 75 to 101°]", "Co": "4 O at 1.77 to 2.01 Å [CoO₄, with angles of 96 to 130°]", "O1": "2 Co at 1.86 and 2.01 Å (130° apart), 1 Y at 2.42 Å and 1 Ba at 2.99 Å", "O2": "2 Y at 2.26 and 2.28 Å (101° apart) and 3 Ba (1 at 2.73, 1 at 2.77 and 1 at 2.81 Å)", "O3": "1 Co at 1.97 Å, 2 Y at 2.33 and 2.35 Å and 3 Ba (1 at 2.98, 1 at 3.07 and 1 at 3.14 Å)", "O4": "1 Y at 2.16 Å and 4 Ba (2 at 2.68, 1 at 2.69 and 1 at 2.70 Å)", "O5": "1 Co at 1.77 Å and 4 Ba at 2.68 to 2.80 Å"}, "shortest_distances_of_other_pairs_Å": {"Y–Co": 3.1, "Ba–Co": 3.44, "Ba–Y": 3.46, "Ba–Ba": 3.51, "Y–Y": 3.51, "Co–Co": 3.51}, "lowest_mixture_of_other_formulas": [{"formula": "Ba6Y2Co4O15", "space_group": "P2/c", "share_of_atoms": 0.75, "formation_energy_eV_per_atom": -2.565, "structure_is_from": "the Materials Project"}, {"formula": "BaY2O4", "space_group": "Pnma", "share_of_atoms": 0.194, "formation_energy_eV_per_atom": -3.67, "structure_is_from": "the Materials Project"}, {"formula": "BaO", "space_group": "Fm-3m", "share_of_atoms": 0.056, "formation_energy_eV_per_atom": -2.833, "structure_is_from": "the Materials Project"}], "energy_above_that_mixture_meV_per_atom": 77}, "structure": {"cell": {"a": 3.513, "b": 11.139, "c": 7.743, "beta": 102.74}, "sites": [["Ba", "2a", 0.1046, 0, 0.2245], ["Ba", "2a", 0.1363, 0.3528, 0.2748], ["Y", "2a", 0.2123, 0.6513, 0.4019], ["Co", "2a", 0.4313, 0.2431, 0.9103], ["O", "2a", 0.0422, 0.6699, 0.0826], ["O", "2a", 0.2853, 0.0224, 0.5847], ["O", "2a", 0.3198, 0.2849, 0.6563], ["O", "2a", 0.348, 0.6725, 0.6861], ["O", "2a", 0.4832, 0.8877, 0.9928]], "relaxed_in": "r²SCAN+U (U = 2.3 eV on Co)", "before_relaxation": {"source": "a calculated one from the Alexandria database", "space_group": "Cmc2_1", "cell": {"a": 3.564, "b": 14.893, "c": 11.856}, "sites": [["Ba", "4a", 0, 0.0985, 0], ["Ba", "4a", 0, 0.1425, 0.3227], ["Y", "4a", 0, 0.1994, 0.6154], ["Co", "4a", 0, 0.445, 0.2389], ["O", "4a", 0, 0.0392, 0.6643], ["O", "4a", 0, 0.2894, 0.9953], ["O", "4a", 0, 0.3206, 0.2459], ["O", "4a", 0, 0.3425, 0.649], ["O", "4a", 0, 0.4943, 0.8706]]}}, "notes_on_the_results": {"notes": ["The crystal's relaxation began in space group Cmc2_1 with 18 atoms in the primitive cell, and didn't keep that symmetry.", "Through its 8 O, Ba1 shares faces with 2 Ba, edges with 4 Ba, 3 Y and 2 Co, and corners with 4 Ba, 3 Y and 2 Co. Through its 7 O, Ba2 shares faces with 2 Ba, edges with 4 Ba and 3 Y, and corners with 4 Ba, 2 Y and 3 Co. Through its 6 O, Y shares edges with 6 Ba, 2 Y and 2 Co, and corners with 5 Ba. Through its 4 O, Co shares edges with 2 Ba and 2 Y, and corners with 5 Ba and 2 Co (Co–O–Co 130°).", "Another structure of this formula, one from the Materials Project in space group P2_1/c, lies 76 meV per atom below the crystal. That structure has a formation energy of −2.793 eV per atom and 16.6 Å³ per atom, and is listed with 36 atoms in its primitive cell. On its own mesh of k-points, that structure's gap is 2.0 eV in r²SCAN+U (a full calculation may find another magnetic order, and a gap that differs by about 1 eV). The Materials Project or the COD lists a sample in that space group.", "Occupations of the d shells' natural orbitals, out of 1 for each spin, with U = 2.3 eV on Co: Co, majority 1.00 × 2, 0.99 × 3 and minority 0.99, 0.37, 0.31, 0.21, 0.18.", "The electrons with a U may settle in several states, and this is the lowest that a search found in this cell. The orbitals with a U have less symmetry than the starting structure, and the atoms were free to follow."]}, "run_times": {"relaxation_and_ground_state": ["The learned potential PET-OMat, first guess at the structure, which DFT may not use (18 atoms): 9 s on 4 vCPUs (Intel Xeon).", "r²SCAN+U single point, 33 runs (18 atoms): from 12 s (40 k-points, light settings) to 50 s (36 k-points, spin-polarised) on 4 vCPUs (AMD EPYC), summing to 18 min.", "r²SCAN+U single point, 59 runs (spin-polarised): from 11 s (36 atoms, 12 k-points, light settings) to 2.7 min (72 atoms, 24 k-points, light settings) on 16 vCPUs, summing to 39 min.", "r²SCAN+U search for the lowest filling of the orbitals, 6 runs (spin-polarised, light settings): from 30 s (36 atoms, 4 k-points) to 4.9 min (18 atoms, 10 k-points) on 4 vCPUs (AMD EPYC), summing to 13 min.", "r²SCAN+U relaxation, 13 runs: from 16 s (18 atoms, 36 k-points, spin-polarised, 2 steps) to 6.6 min (36 atoms, 20 k-points, spin-polarised, 15 steps) on 16 vCPUs (AMD EPYC), summing to 13 min.", "r²SCAN+U single point with band energies, 3 runs (36 atoms, 72 k-points, spin-polarised): from 65 s (bands at 24 k-points) to 2.4 min (bands at 63 k-points) on 16 vCPUs (AMD EPYC), summing to 4.7 min.", "Together these used 17 vCPU-hours."]}}